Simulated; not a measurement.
{"formula": "RbAgPdCl6", "space_group": "P312", "property": "effective masses", "method": {"name": "r²SCAN+rVV10 without spin–orbit coupling or phonons, as the bare bands' conductivity masses, averaged over each edge's carriers at 300 K", "program": "The DFT code and BoltzTraP2 26.3.1"}, "notes": ["A carrier's mass is the harmonic mean over directions.", "The distance to the next band is the least at one k-point, among the states within 0.1 eV of the edge.", "Coordinates of k are in the reciprocal axes of the conventional cell.", "The remaining notes are on the crystal's structure and ground state.", "r²SCAN+rVV10 puts Cu's and Ag's filled d levels too high, so such a compound's gap is typically 1 to 2 eV too narrow, and can close."], "caution": "Some of these results are doubtful; see the notes after them.", "structure": {"cell": {"a": 6.697, "c": 6.797}, "sites": [["Rb", "1a", 0, 0, 0], ["Ag", "1d", "1/3", "2/3", 0.5], ["Pd", "1f", "2/3", "1/3", 0.5], ["Cl", "6l", 0.3907, 0.0418, 0.6985]], "relaxed_in": "r²SCAN+rVV10", "starting_structure": "a calculated one from the Alexandria database"}, "values": {"electron_mass_mₑ": 6.6, "electron_masses_by_direction_mₑ": {"in the ab plane": 6.8, "along c": 6.3}, "electron_density_of_states_mass_mₑ": 9.0, "effective_density_of_conduction_states_at_300_K_per_cm3": 6.7e+20, "conduction_bottom_at": "near k = (0.66, −0.32, 0.21)", "distance_to_the_next_conduction_band_eV": 0.06, "hole_mass_mₑ": 21, "hole_masses_by_direction_mₑ": {"in the ab plane": 19, "along c": 24}, "hole_density_of_states_mass_mₑ": 23, "effective_density_of_valence_states_at_300_K_per_cm3": 2.8e+21, "valence_top_at": "near k = (0.33, 0.33, 0.15)", "distance_to_the_next_valence_band_eV": 0.0}, "ground_state": {"method": "r²SCAN+rVV10", "program": "dft", "energy_above_hull_meV_per_atom": 90, "magnetic_order": "none"}, "notes_on_the_results": {"notes": ["The valence band comes within 0.02 eV of its top at a point near k = (0, 0, 0.3) too.", "The gap of these bands, 0.74 eV, is well under HSE06's with spin–orbit coupling, 1.68, so their edges may be other states than the real ones, or have other shapes."], "on_the_method": {"known_error": "We have no test on bands as narrow as its electrons' and holes', whose masses depend strongly on the functional, and whose real carriers often hop as small polarons."}}, "run_times": {"this_property": ["r²SCAN+rVV10 single point with band energies, 2 runs (9 atoms, 96 k-points): 14 s (bands at 2 k-points) and 23 s (bands at 34 k-points) on 4 vCPUs (Intel Xeon).", "r²SCAN+rVV10 single point with band energies, 3 runs (9 atoms, 96 k-points): from 26 s (bands at 136 k-points) to 43 s (bands at 320 k-points) on 16 vCPUs (Intel Xeon), summing to 98 s.", "BoltzTraP2, band interpolation and Boltzmann transport (9 atoms, 4 bands, 130 irreducible k-points): 3 s on 4 vCPUs (AMD EPYC).", "Together these used 29 vCPU-minutes."]}}